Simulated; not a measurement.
{"formula": "ZnSb", "space_group": "Pbca", "property": "the elastic constants, and the bulk, shear and Young's moduli", "method": {"name": "small strains, starting from the crystal as relaxed in PBE", "program": "our DFT code", "run_in": "PBE", "as_run": ["Our DFT code strained the relaxed crystal, in PBE."], "in_general": "The cell is strained slightly along each independent direction, its atoms are relaxed, and the elastic constants are read from the stresses, in the ground state's own method and magnetic order. The moduli are Hill's means for a dense polycrystal at 0 K. They say how a perfect crystal gives at first, and nothing of when it yields or breaks. Our DFT code, VASP or ABINIT gives the forces and stresses, and our own scripts fit the constants to them. Outside our DFT code they also relax the atoms, and they correct VASP's stress for its cutoff."}, "notes": ["Our DFT code strained the relaxed crystal, in PBE."], "structure": {"cell": {"a": 6.284, "b": 7.815, "c": 8.214}, "sites": [["Zn", "8c", 0.0405, 0.1065, 0.1273], ["Sb", "8c", 0.1417, 0.583, 0.8908]], "relaxed_in": "PBE", "starting_structure": "a measured one from the Crystallography Open Database"}, "values": {"bulk_modulus_in_GPa": 47, "shear_modulus_in_GPa": 28, "Young's_modulus_in_GPa": 71}, "notes_on_the_results": {"notes": ["Elastic constants in GPa (atoms relaxed under strains of about 1%, x along a and y in the plane of a and b): C₁₁ = 81.1, C₁₂ = 29.4, C₁₃ = 29.0, C₂₂ = 92.7, C₂₃ = 25.6, C₃₃ = 84.8, C₄₄ = 19.1, C₅₅ = 38.2, C₆₆ = 30.1.", "A polycrystal, by Hill's mean: bulk modulus 47.4 GPa, shear modulus 28.4 GPa, Young's modulus 70.9 GPa, Poisson's ratio 0.25."]}, "run_times": {"this_calculation": ["Our DFT code, PBE relaxation in a fixed cell for the elastic constants, 6 runs (16 atoms, 891 k-points): from 1.9 min (5 steps) to 5.7 min (6 steps) on 16 vCPUs, summing to 20 min."]}}